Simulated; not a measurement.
{"fragment": "Ir(cyclo[CH2CHCHCHCHCH])(MeCp)", "formula": "IrC12H14", "abbreviations": {"MeCp": "methylcyclopentadienyl, C6H7"}, "face": "Ir(111)", "about": "Part of a network of reactions for the thermal atomic layer deposition of Ir on itself. The slab was cut from the crystal at rev-vdW-DF2's lattice (a = 3.859 Å), and is 11.1 Å thick, with its lowest 67% of atoms held. In rev-vdW-DF2's tests of this slab with Cl, CO and an adatom, a finer k-mesh than the energies' moved an energy of adsorption by up to 0.02 eV (1.0%), a wider cell (where the site was the same) by 0.05 eV (2.3%), and more held layers by 0.06 eV (2.9%), where the percentages are of those energies' mean size.", "method": "Plane-wave PAW DFT. rev-vdW-DF2 made the structures and vibrations, from starts that learned potentials proposed, and r²SCAN+rVV10, optB88-vdW and RPBE are single points on those structures. optB88-vdW is close kin to rev-vdW-DF2, so their agreement shows little, and RPBE has no dispersion, so it binds large fragments too weakly. A star marks what is adsorbed. Each fragment is alone in its cell on a clean face, where a film that grows is crowded and rough. Energies are electronic, with no zero-point energy unless they say so. The slab is Ir150, with its lowest 100 atoms held, in a cell of 1.61 nm² by 30 Å, with a dipole correction. Its k-mesh is 2×2 shifted for structures and 3×3 shifted for energies, which are extrapolated from a Gaussian smearing of 0.2 eV. Each energy had a search for lower electronic states. rev-vdW-DF2's also tested for a magnet, and the other methods have spin only where it found one. Free molecules and solids were relaxed in rev-vdW-DF2 too, in cells and meshes of their own, and each method has one cutoff for them and the slab. Atoms count as bonded within 1.22 times the sum of their covalent radii plus 0.1 Å, and hollows of different stacking aren't told apart. Wavenumbers are with the slab held still, so by the reduced mass the stretch of a bond to one of its atoms is too low, by up to about half where that atom is much the lighter.", "search": "The learned potential PET-MAD relaxed 64 starts, which were made by docking it at random sites. It then tried 32 changes to the lowest. Another learned potential relaxed 96 more starts. DFT relaxed 4 of the proposed structures. Its state came from none of those searches' starts, but from a second search or a saddle's descent.", "known_errors": ["Against 9 binding energies of H, O and small molecules on Ru, Rh and Ir, derived from measurements, the mean absolute error was 0.33 eV (29% of the mean size) in rev-vdW-DF2, 0.49 (43%) in r²SCAN+rVV10, 0.33 (29%) in optB88-vdW and 0.29 (25%) in RPBE. In rev-vdW-DF2, all of them were too strong. RPBE's error is mostly that of NH₃ and two alkanes, which it binds too weakly or not at all. In rev-vdW-DF2, 7 differences between them of over 0.2 eV (0.61 on average) were 25% off, and 100% had the right sign. So rev-vdW-DF2 missed our pass mark (0.2 eV and 25%, with differences under 50% off and 85% right in sign). Trends between faces are barely tested. No measured case had a halogen, a precursor or a large ligand, or was on Mo or a compound.", "In all 26 whole reactions that were checked against tabulated enthalpies (of metal halides, carbonyls and RuO₄), all four methods put the way from the gaseous precursor to the film too far uphill, by a mean 1.6 to 1.9 eV a molecule (47% to 57% of the mean size). Their spread doesn't show this error, and how it's shared among the steps is unknown.", "A random 75 early fragments were searched again, about three times as hard and from another seed. In rev-vdW-DF2 that found a state over 0.1 eV lower (3% of a mean formation energy) in 6 of them, by at most 0.8 eV. The larger ones among them had had about 50 to 65 starts on PET-MAD, where later ones have 112."], "first_starts_that_became_something_else_on_PET-MAD": {"Ir(cyclo[C(CH3)CHCCHCH])(cyclo[CH2CHCHCHCHCH])* + H*": 7, "Ir(cyclo[C(CH3)CCHCHCH])(cyclo[CH2CHCHCHCHCH])* + H*": 5, "Ir(cyclo[CCHCHCH2CHCH])(MeCp)* + H*": 2, "Ir(cyclo[C(CH3)CCHCHCH])(cyclo[CCHCH2CHCHCH])* + 2 H*": 2, "others": 1}, "formation_energy_eV": {"reaction": "Ir(solid) + 12 CH4(g) → Ir(cyclo[CH2CHCHCHCHCH])(MeCp)* + 17 H2(g)", "rev-vdW-DF2": 10.07, "r²SCAN+rVV10": 11.08, "optB88-vdW": 10.19, "RPBE": 14.73, "range": "4.66 eV, 40% of their mean size (1.01 eV without RPBE)", "signs": "agree"}, "in_rev-vdW-DF2": {"bonded": "Ir to 4 Ir; C to 1 Ir (×7)", "bonds_to_the_slab_Å": {"Ir1–Ir(s)": [2.37, 2.64, 2.9, 3.07], "C6–Ir(s)": [2.22], "C9–Ir(s)": [2.16], "C11–Ir(s)": [2.12], "C13–Ir(s)": [2.26], "C15–Ir(s)": [2.17], "C17–Ir(s)": [2.18], "C19–Ir(s)": [2.16]}, "own_bonds_Å": {"C2–C6": 1.5, "Ir1–C7": 2.09, "C6–C7": 1.53, "C7–C9": 1.52, "C9–C11": 1.51, "C6–C13": 1.44, "C11–C13": 1.48, "C15–C17": 1.5, "C17–C19": 1.5, "C19–C21": 1.53, "Ir1–C24": 2.14, "C21–C24": 1.51, "Ir1–C26": 2.17, "C15–C26": 1.48, "C24–C26": 1.44}, "bader_charge_e": -0.19, "bader_charges_e": {"Ir1": 0.27, "C2": 0.04, "C6": -0.05, "C7": -0.1, "C9": -0.08, "C11": -0.09, "C13": -0.1, "C15": -0.08, "C17": -0.09, "C19": -0.08, "C21": 0.05, "C24": -0.09, "C26": -0.1}, "work_function_eV": {"clean": 5.75, "with_it": 4.46}, "d_band_centre_of_the_bonded_atoms_when_clean_eV": -2.13, "largest_move_of_a_slab_atom_Å": 0.23, "wavenumbers_cm-1": "73 88 119 140 152 162 177 189 194 221 244 282 330 363 371 405 409 435 442 509 525 533 565 581 618 643 731 773 797 820 825 846 858 859 877 883 907 914 921 933 957 973 981 989 1002 1017 1031 1063 1096 1115 1130 1169 1175 1182 1212 1218 1254 1262 1297 1317 1328 1338 1351 1380 1402 1412 1427 2842 2856 2895 2909 2925 2945 2981 2986 2992 2994 2998 3007 3021 3024", "poses_and_their_eV_above_it_on_the_structures_mesh": [["Ir to 4 Ir; C to 1 Ir (×7)", 0.0], ["Ir to 3 Ir; C to 1 Ir (×4)", 0.38], ["Ir to 3 Ir; C to 1 Ir (×4)", 0.64]], "structure_Å": "Ir1 0.00 0.00 1.98; C2 -3.47 1.41 3.12; H3 -3.68 0.40 2.74; H4 -4.38 2.00 2.96; H5 -3.27 1.34 4.20; C6 -2.30 2.05 2.42; C7 -0.85 1.72 2.82; H8 -0.78 1.64 3.92; C9 -0.05 2.87 2.24; H10 0.91 3.08 2.72; C11 -0.99 4.05 2.09; H12 -0.79 4.95 2.70; C13 -2.34 3.46 2.14; H14 -3.22 4.07 2.39; C15 0.25 -3.12 2.19; H16 1.13 -3.76 2.36; C17 -1.03 -3.90 2.09; H18 -1.04 -4.82 2.70; C19 -2.25 -3.04 2.18; H20 -3.14 -3.66 2.38; C21 -2.21 -1.94 3.24; H22 -2.46 -2.44 4.20; H23 -3.03 -1.23 3.07; C24 -0.89 -1.25 3.48; H25 -0.82 -0.72 4.44; C26 0.31 -1.89 3.01; H27 1.26 -1.72 3.52; Ir(s) 0.35 -2.43 0.13; Ir(s) -1.22 -0.12 -0.05; Ir(s) 1.78 -0.09 0.04; Ir(s) 0.33 2.27 0.20; Ir(s) -2.50 2.27 0.23; Ir(s) -1.03 4.65 0.05; Ir(s) -1.07 -4.78 0.10; Ir(s) -2.49 -2.47 0.11"}, "notes_on_the_results": {"doubts": ["It has a ring that lies on the slab, and holds its Ir by only one carbon, so it's well on the way to splitting."]}, "run_times": ["a search for a fragment's poses with the learned potential PET-MAD (177 atoms): 859 s on 16 vCPUs (AMD EPYC).", "relaxations with a learned potential, and not DFT (177 atoms): 24 s on one shared H100.", "rev-vdW-DF2 relaxation of a slab, 5 runs (150 to 177 atoms): 177 to 1,271 s each on 16 vCPUs (AMD EPYC, Intel Xeon).", "a run of the DFT code that needed more memory, 2 runs (150 to 177 atoms): 260 to 298 s each on 16 vCPUs (AMD EPYC).", "rev-vdW-DF2 single point on a slab, with a search for lower electronic states, 2 runs (150 to 177 atoms): 962 to 2,754 s each on 32 vCPUs (AMD EPYC, Intel Xeon).", "r²SCAN+rVV10 single point on a slab, with a search for lower electronic states, 2 runs (150 to 177 atoms): 475 to 1,075 s each on 16 vCPUs (AMD EPYC).", "optB88-vdW single point on a slab, with a search for lower electronic states, 2 runs (150 to 177 atoms): 189 to 301 s each on 16 vCPUs (AMD EPYC).", "RPBE single point on a slab, with a search for lower electronic states, 2 runs (150 to 177 atoms): 123 to 601 s each on 16 vCPUs (AMD EPYC, Intel Xeon).", "rev-vdW-DF2 single point on a slab, with a search for lower electronic states (150 atoms): 111 s on 16 vCPUs (AMD EPYC).", "rev-vdW-DF2 force constants of an adsorbate by finite differences in the DFT code, 5 runs (177 atoms): 2,057 to 6,731 s each on 16 vCPUs (AMD EPYC, Intel Xeon)."]}